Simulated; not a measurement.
{"formula": "Li2PuZr2Se6", "space_group": "C2/m", "property": "relaxed structure and formation energy", "method": {"name": "r²SCAN", "program": "dft", "known_error": "On compounds of Pa to Cm in our tests, with or without rVV10, it missed over 50 measured formation enthalpies by 0.07 to 0.08 eV per atom and 147 volumes by 2.2% on average."}, "notes": ["A learned potential took the relaxation's first steps, and DFT finished it. No distortion of lower symmetry was looked for, except any that an order of spins or orbitals brings, so the crystal may be unstable against one.", "The values with spin–orbit coupling rest on a further run, with no atom moved and the spins started along c. All the others leave it out. With Pa to Cm we haven't tested the coupling's effect on the formation energy against measurement, and it can differ much between functionals and between programs.", "The hull is built from a list of measured and predicted phases of these elements, in the same method. Most of those were relaxed by a learned potential and then loosely by DFT, which in a few left the potential's cell as it was.", "In our tests the cohesive energies of 22 transition metals missed by 0.4 eV per atom on average, and a compound carries its elements' errors in proportion.", "In our tests the cohesive energies of Th to Cm missed by up to 1 eV per atom.", "The density takes Pu's mass number as 244.", "The states at the Fermi level are averaged over about 0.1 eV.", "A label such as Se1 counts that element's sites, in the structure's order.", "Our list of phases has no other structure of this formula, so none was compared.", "A partly filled 5f shell has several states in r²SCAN, and a calculation can end in one that is up to 0.1 eV per atom above the lowest, with another gap and another ranking of the magnetic orders. In our tests, r²SCAN's volumes for metals with moments on plutonium ran from 6% too small to 10% too large.", "The moments on plutonium are the spins alone, without the orbital moment, which opposes the spin and is usually as large or larger. The real moments on plutonium, and their order, may be quite different, and in many such metals they vanish. With five 5f electrons plutonium's real moment is about 1 μB at most, and with six it is zero, so a larger spin here doesn't mean a larger real moment.", "Plutonium has no stable isotope, so this crystal is radioactive.", "DFT can miss strong correlation in the 5f bands of plutonium, so the real states at the Fermi level may be quite different.", "r²SCAN can give a metal moments that are too large, or that the real one lacks, and can choose the wrong order."], "values": {"formation_energy_eV_per_atom": -1.62, "energy_above_hull_meV_per_atom": 37, "cohesive_energy_eV_per_atom": 4.61, "band_gap_eV": 0.0, "states_at_fermi_level_per_eV_per_atom": 0.35, "unenhanced_sommerfeld_coefficient_mJ_per_K2_per_mol_of_atoms": 0.83, "density_g_per_cm3": 5.8, "volume_Å3_per_atom": 23.81, "magnetic_order": "antiferromagnetic", "kind_of_order_is_decided_in_this_method": true, "net_moment_μB_per_formula_unit": 0.0, "formation_energy_with_spin_orbit_eV_per_atom": -1.611, "band_gap_with_spin_orbit_eV": 0.0, "states_at_fermi_level_with_spin_orbit_per_eV_per_atom": 0.36, "dimensions_of_bonding": 3, "is_polar": false, "nearest_neighbours_Å": {"Li–Se": 2.71, "Zr–Se": 2.71, "Pu–Se": 2.89}, "neighbours": {"Li": "6 Se (2 at 2.71, 2 at 2.84 and 2 at 2.85 Å) [LiSe₆ octahedron, angles 86 to 94°]", "Pu": "6 Se (2 at 2.89 and 4 at 2.90 Å) [PuSe₆ octahedron, angles 85 to 95°]", "Zr": "6 Se (2 at 2.71, 2 at 2.73 and 2 at 2.74 Å) [ZrSe₆ octahedron, angles 87 to 95°]", "Se1": "2 Zr at 2.73 Å, 2 Li at 2.84 Å and 1 Pu at 2.89 Å", "Se2": "2 Zr at 2.71 and 2.74 Å, 2 Li at 2.71 and 2.85 Å and 1 Pu at 2.90 Å"}, "shortest_distances_of_other_pairs_Å": {"Pu–Zr": 3.92, "Li–Zr": 3.93, "Li–Li": 3.94, "Zr–Zr": 3.94, "Li–Pu": 3.96}, "lowest_mixture_of_other_formulas": [{"formula": "LiZr2Se4", "space_group": "C2/m", "share_of_atoms": 0.424, "formation_energy_eV_per_atom": -1.585, "structure_is_by_analogy": true}, {"formula": "Li2ZrSe3", "space_group": "C2/m", "share_of_atoms": 0.364, "formation_energy_eV_per_atom": -1.541, "structure_is_by_analogy": true}, {"formula": "Pu3Se4", "space_group": "I-43d", "share_of_atoms": 0.212, "formation_energy_eV_per_atom": -2.002, "structure_is_from": "the Materials Project"}], "energy_above_that_mixture_meV_per_atom": 37}, "structure": {"cell": {"a": 6.763, "b": 11.954, "c": 6.879, "beta": 109.64}, "sites": [["Li", "4g", 0, 0.1648, 0], ["Pu", "2c", 0, 0, 0.5], ["Zr", "4h", 0, 0.335, 0.5], ["Se", "4i", 0.2692, 0, 0.2511], ["Se", "8j", 0.2449, 0.3213, 0.2549]], "relaxed_in": "r²SCAN", "before_relaxation": {"source": "a calculated one from the Alexandria database", "space_group": "C2/m", "cell": {"a": 6.775, "b": 11.842, "c": 6.887, "beta": 109.24}, "sites": [["Li", "4g", 0, 0.1648, 0], ["Pu", "2c", 0, 0, 0.5], ["Zr", "4h", 0, 0.3345, 0.5], ["Se", "4i", 0.2667, 0, 0.2499], ["Se", "8j", 0.2444, 0.3242, 0.2524]]}}, "notes_on_the_results": {"notes": ["Through its 6 Se, Li shares edges with 3 Li, 2 Pu and 4 Zr, and corners with 2 Pu and 4 Zr. Through its 6 Se, Pu shares edges with 4 Li and 6 Zr, and corners with 4 Li. Through its 6 Se, Zr shares edges with 4 Li, 3 Pu and 3 Zr, and corners with 4 Li.", "The formation energy is relative to bcc Li, distorted δ-Pu (not its usual form, antiferromagnetic in r²SCAN, unlike the real metal), ω-Zr (lower in r²SCAN than its usual form) and trigonal Se."]}, "run_times": {"relaxation_and_ground_state": ["The learned potential PET-OMat, first guess at the structure, which DFT may not use (11 atoms): 7 s on 4 vCPUs (AMD EPYC).", "r²SCAN single point (11 atoms, 36 k-points, spin-polarised): 4.6 min on 4 vCPUs (Intel Xeon).", "r²SCAN single point, 13 runs (spin-polarised): from 36 s (11 atoms, 135 k-points, light settings) to 4.7 min (44 atoms, 40 k-points, light settings) on 16 vCPUs, summing to 27 min.", "r²SCAN relaxation (11 atoms, 180 k-points, spin-polarised, 7 steps): 6.5 min on 16 vCPUs (Intel Xeon).", "r²SCAN single point with band energies (22 atoms, 225 k-points, bands at 151 k-points, spin-polarised): 5.2 min on 16 vCPUs (Intel Xeon).", "r²SCAN single point with density of states (22 atoms, 45 k-points, 360-point k-mesh for the density of states, spin-polarised): 92 s on 16 vCPUs (Intel Xeon).", "r²SCAN+SOC single point with density of states (22 atoms, 45 k-points, 360-point k-mesh for the density of states): 19 min on 16 vCPUs (Intel Xeon).", "Together these used 16 vCPU-hours."]}}